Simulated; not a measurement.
{"formula": "CsV2Br8", "space_group": "P-1", "property": "orbital make-up of the electronic states", "method": {"name": "r²SCAN+U+rVV10 (U = 1 eV on V), with Löwdin's projections of the states", "program": "our DFT code", "known_error": "In our tests on eleven compounds of Cr to Ni, VASP's U, which acts on other orbitals than our DFT code's, gave the d states 1 to 9 points more of the valence edge, in one made the lowest empty state another band's, and moved the d states' centre up by up to 0.4 eV and the anion's p down by up to 0.6 in the five where those were compared, while another choice of orbitals often changes a share by 10 to 60% of itself."}, "notes": ["Our DFT code projects the states on free atoms' orbitals, made orthogonal by Löwdin's method, and our own script averages over energy, so counts and shares are approximate.", "A shell's centre is the mean energy of the middle 80% of its filled states, over all its element's atoms, and its marks are the means around their 10% and 90% points. Its count includes its share of the bonds, so a formally empty shell has one too.", "Energies are from the Fermi level, and states are counted down to −17 eV. A shell may have gaps between its marks, so its centre is a mean and needn't be a level. Weight in a distant band can pull a mark far out, and the centre too.", "The U lowers the filled states of the shell that it acts on and raises the empty ones, so these figures depend on its size.", "Densities of states are of both spins, and are converged to about 5%, except beside narrow peaks and in dips. Those at the Fermi level are averaged over about 0.1 eV, so beside a steep edge they take in its tail.", "The empty d shell of Cs isn't projected on, though those of Ca, Sr and Ba are. So the other atoms' figures take in part of that weight, and can read up to about a fifth higher than they would beside one of those three.", "The rest of the states lies in shells that aren't named, such as most elements' outer s, or in no orbital, as between the atoms. Most metals' empty p shells aren't projected on, so their neighbours' counts and shares take in part of that weight.", "These states are calculated without spin–orbit coupling, which would split Br 4p and Cs 5p.", "The remaining notes are on the crystal's structure and ground state.", "r²SCAN+U+rVV10 can choose the wrong magnetic order, or give one to a crystal that really has none.", "With a U, an order of the d orbitals can distort a crystal far more than it really does."], "caution": "The crystal's structure or ground state is in some doubt; see the notes after the results.", "structure": {"cell": {"a": 6.701, "b": 6.754, "c": 8.643, "alpha": 75.17, "beta": 82.76, "gamma": 80.25}, "sites": [["Cs", "1a", 0, 0, 0], ["V", "2i", 0.2296, 0.3542, 0.3092], ["Br", "2i", 0.1004, 0.5708, 0.774], ["Br", "2i", 0.2267, 0.1106, 0.5532], ["Br", "2i", 0.3285, 0.6634, 0.3207], ["Br", "2i", 0.4388, 0.2169, 0.1107]], "relaxed_in": "r²SCAN+U+rVV10 (U = 1 eV on V)", "starting_structure": "a calculated one from the Alexandria database"}, "values": {"filled_shells": {"Cs 5p": {"electrons_per_atom": 6.0, "centre_eV": -7.7, "lower_mark_eV": -7.7, "upper_mark_eV": -7.7}, "V 3d": {"electrons_per_atom": 3.5, "centre_eV": -2.44, "lower_mark_eV": -4.4, "upper_mark_eV": -0.2}, "Br 4p": {"electrons_per_atom": 5.4, "centre_eV": -2.57, "lower_mark_eV": -3.8, "upper_mark_eV": -1.4}}, "states_at_the_fermi_level_per_eV_per_atom": 0.4, "mean_states_per_eV_per_atom_in_ranges_from_the_fermi_level": {"−1.5 to 0 eV": 0.39, "−0.3 to 0 eV": 0.55, "0 to 0.3 eV": 0.3, "0 to 1.5 eV": 0.06}, "shares_at_the_fermi_level_percent": {"V 3d": 55, "Br 4p": 44, "the rest": 1}, "states_at_the_fermi_level_per_eV_per_atom_of_its_element": {"V 3d": 1.23, "Br 4p": 0.24}}, "ground_state": {"method": "r²SCAN+U+rVV10", "program": "our DFT code", "energy_above_hull_meV_per_atom": 86, "magnetic_order": "ferromagnetic", "kind_of_order_is_decided_in_this_method": false}, "notes_on_the_results": {"notes": ["Within 1.5 eV of the Fermi level the density of states, per eV and atom and averaged over about 0.1 eV, is highest (2.12) at the lower end of that range. Unaveraged, it is under 0.002, as in a gap or a very light band, from about +0.22 to +1.52 eV.", "The remaining notes are on the crystal's structure and ground state.", "The crystal's relaxation moved far from the starting structure.", "The crystal's relaxation began in space group C2/m with 11 atoms in the primitive cell, and didn't keep that symmetry.", "The magnetic order is undecided, since the lowest states are too close to rank with confidence.", "The electrons with a U may settle in several states, and this is the lowest that a search found in this cell.", "The ground state's Fermi level lies about 0.2 eV below a gap of about 1.3 eV, with 1 hole between them for every 11 atoms.", "The crystal comes out as a metal with its U, which suits insulators: a U favours moments, and an order of charges or orbitals that would open a gap can be missed."]}, "run_times": {"this_property": ["Our DFT code, r²SCAN+U+rVV10 single point with density of states (11 atoms, 180 k-points, 800-point k-mesh for the density of states, spin-polarised): 1.7 min on 16 vCPUs (AMD EPYC)."]}}